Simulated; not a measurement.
{"formula": "Ta2VO6", "space_group": "C2/m", "property": "quasiparticle band gap", "method": {"name": "G₀W₀ from r²SCAN, without phonons or spin–orbit coupling, but for the values that name the coupling", "program": "VASP 6.6.1", "known_error": "In our tests on 16 magnetic insulators of 3d metals, G₀W₀ from r²SCAN missed the measured gap, mostly an optical one, by 0.35 eV on average and by 1.1 at worst, and was usually too narrow."}, "notes": ["The d orbitals of V are filled as in the ground state, but neither r²SCAN nor G₀W₀ has a U.", "Whether the gap is direct is judged in the zone of the magnetic cell, which is twice as large as the crystal's primitive cell and folds its bands.", "VASP gives the quasiparticle levels, in the ground state's magnetic order, and our own scripts extrapolate them in k-points and basis and interpolate them between k-points.", "The remaining notes are on the crystal's structure and ground state.", "r²SCAN+U can choose the wrong magnetic order, or give one to a crystal that really has none."], "caution": "The crystal's structure or ground state is in some doubt; see the notes after the results.", "values": {"band_gap_eV": 2.38, "gap_type": "indirect, but nearly direct", "least_direct_gap_eV": 2.47, "numerical_error_eV": 0.16, "band_gap_with_spin_orbit_eV": 2.36, "band_gap_in_r²SCAN_eV": 1.15, "quasiparticle_weight_at_valence_top": 0.67, "quasiparticle_weight_at_conduction_bottom": 0.77}, "structure": {"cell": {"a": 9.879, "b": 3.739, "c": 6.822, "beta": 116.26}, "sites": [["Ta", "4i", 0.1814, 0, 0.6399], ["V", "2a", 0, 0, 0], ["O", "4i", 0.0158, 0, 0.7009], ["O", "4i", 0.3032, 0, 0.4352], ["O", "4i", 0.3497, 0, 0.9013]], "relaxed_in": "r²SCAN+U (U = 1 eV on V)", "starting_structure": "a calculated one from the Open Quantum Materials Database"}, "ground_state": {"method": "r²SCAN+U", "program": "our DFT code", "energy_above_hull_meV_per_atom": 91, "band_gap_eV": 1.66, "band_gap_with_spin_orbit_eV": 1.65, "magnetic_order": "antiferromagnetic"}, "notes_on_the_results": {"notes": ["By their charge within the atoms' spheres, the states at the top are 72% V d, and those at the bottom 61% Ta d and 16% V d. In these runs r²SCAN's own gap is 1.15 eV, and these two states lie 1.19 eV apart in it. The electrons' permittivity ε∞, in the RPA on r²SCAN's orbitals, is 4.5 on the finest mesh. The quasiparticles' weights Z are 0.67 at the top and 0.77 at the bottom.", "Convergence: meshes of 3 and 24 k-points, with the screening and the empty bands cut off at 100 eV, put the two edge states 2.42 eV apart. Extrapolating the mesh changes that by 0.00 eV, and extrapolating the basis by −0.04 eV. These steps are numerical, and only their sum is G₀W₀'s gap. The basis's effect was found on a coarse mesh, in the chemical cell with parallel spins, with cutoffs of up to 400 eV, and carried to these states by a fit on their orbitals. The gap's numerical error is about ±0.16 eV, mostly from the basis.", "With spin–orbit coupling and the spins along c, the gap is 2.36 eV. The shifts are those of like states in self-consistent r²SCAN+U, at the edges' k-points and others near them in energy. That run has a U of 4 eV, starts from the collinear filling of the d orbitals, and tries no other.", "The remaining notes are on the crystal's structure and ground state.", "The crystal lies 91 meV per atom above another structure of this formula, a measured one (COD 1001151) in space group P4_2/mnm."]}, "run_times": {"this_property": ["Our DFT code, r²SCAN+U single point with band energies (18 atoms, 200 k-points, bands at 6 k-points, spin-polarised): 15 s on 16 vCPUs (AMD EPYC)."]}}